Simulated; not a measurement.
{"formula": "Y8Cu7MgO20", "space_group": "P1", "property": "Bader charges", "method": {"name": "r²SCAN+U (U = 3 eV on Cu), with Bader's analysis of the density", "program": "our DFT code", "known_error": "In our tests on over 100 crystals, our DFT code's and VASP's mean charges of an element differed by 0.01 e in the median, and by about 0.3 e at most, in perchlorates, where our DFT code's match a calculation with all the electrons."}, "notes": ["Sites are numbered by element in the order of the structure's list, and are given only where an element's atoms differ by 0.05 e or more.", "A Bader charge is not an oxidation state: in a salt it's usually smaller, and in an alloy it also counts how the atoms share the space.", "Our own script averages the atoms' charges, and gives any maximum of the density on a bond between two like atoms of a non-metal or metalloid to those atoms.", "The remaining notes are on the crystal's structure and ground state.", "In our tests on ten oxides and oxychlorides of divalent Cu, the gap in r²SCAN with a U missed measured ones by 0.4 eV on average, and was from 1.0 too narrow to 0.4 too wide.", "r²SCAN+U can choose the wrong magnetic order, or give one to a crystal that really has none."], "caution": "The crystal's structure or ground state is in some doubt; see the notes after the results.", "values": {"mean_charges_e": {"Y": 2.24, "Cu": 1.11, "Mg": 1.74, "O": -1.37}, "charges_of_unlike_sites_e": {"O1": -1.32, "O2": -1.4, "O3": -1.52, "O4": -1.4, "O5": -1.39, "O6": -1.31, "O7": -1.31, "O8": -1.3, "O9": -1.3, "O10": -1.29, "O11": -1.4, "O12": -1.45, "O13": -1.4, "O14": -1.52, "O15": -1.43, "O16": -1.4, "O17": -1.31, "O18": -1.3, "O19": -1.31, "O20": -1.4}, "mean_basin_volumes_Å3": {"Y": 12.5, "Cu": 11.4, "Mg": 5.0, "O": 14.3}}, "structure": {"cell": {"a": 3.492, "b": 10.799, "c": 12.51, "alpha": 90.36, "beta": 90.08, "gamma": 90.27}, "sites": [["Y", "1a", 0, 0, 0], ["Y", "1a", 0.0044, 0.1673, 0.6745], ["Y", "1a", 0.0356, 0.6684, 0.6692], ["Y", "1a", 0.0371, 0.5015, 0.0076], ["Y", "1a", 0.4961, 0.4155, 0.5037], ["Y", "1a", 0.4902, 0.2478, 0.1761], ["Y", "1a", 0.5508, 0.7506, 0.1739], ["Y", "1a", 0.5479, 0.9159, 0.5034], ["Cu", "1a", 0.1104, 0.9687, 0.2868], ["Cu", "1a", 0.1133, 0.6969, 0.3882], ["Cu", "1a", 0.4398, 0.2219, 0.8896], ["Cu", "1a", 0.4413, 0.947, 0.7843], ["Cu", "1a", 0.6092, 0.452, 0.7883], ["Cu", "1a", 0.9285, 0.1959, 0.3907], ["Cu", "1a", 0.9323, 0.4688, 0.288], ["Mg", "1a", 0.5238, 0.7106, 0.8846], ["O", "1a", -0.0018, 0.5314, 0.438], ["O", "1a", -0.0019, 0.3807, 0.1498], ["O", "1a", -0.0016, 0.605, 0.845], ["O", "1a", 0.0473, 0.8832, 0.1466], ["O", "1a", 0.0429, 0.784, 0.5245], ["O", "1a", 0.0493, 0.0308, 0.4363], ["O", "1a", 0.0512, 0.6341, 0.24], ["O", "1a", 0.1215, 0.0844, 0.8375], ["O", "1a", 0.4348, 0.8341, 0.3376], ["O", "1a", 0.5062, 0.2838, 0.741], ["O", "1a", 0.5043, 0.1357, 0.0273], ["O", "1a", 0.5029, 0.8857, 0.9327], ["O", "1a", 0.5088, 0.0363, 0.6477], ["O", "1a", 0.5344, 0.6304, 0.031], ["O", "1a", 0.5359, 0.7817, 0.7306], ["O", "1a", 0.5402, 0.5316, 0.6518], ["O", "1a", 0.5483, 0.3912, 0.9329], ["O", "1a", 0.6105, 0.3329, 0.3398], ["O", "1a", 0.986, 0.1339, 0.2413], ["O", "1a", 0.9983, 0.2837, 0.5288]], "relaxed_in": "r²SCAN+U (U = 3 eV on Cu)", "starting_structure": "a calculated one from the Materials Project"}, "ground_state": {"method": "r²SCAN+U", "program": "our DFT code", "energy_above_hull_meV_per_atom": 30, "magnetic_order": "ferrimagnetic", "kind_of_order_is_decided_in_this_method": false}, "notes_on_the_results": {"notes": ["The remaining notes are on the crystal's structure and ground state.", "The magnetic order is undecided, since the lowest states are too close to rank with confidence."]}, "run_times": {"this_property": ["Our DFT code, r²SCAN+U single point with Bader charges (36 atoms, 96 k-points, spin-polarised): 5.3 min on 16 vCPUs (Intel Xeon)."]}}